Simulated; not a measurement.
{"formula": "YPdAl4", "space_group": "Cmcm", "property": "plasma frequency and Fermi velocity", "method": {"name": "r²SCAN", "program": "The DFT code and BoltzTraP2 26.3.1", "known_error": "In our tests on 28 metals, its plasma frequencies missed the measured ones by 13% in the median and were mostly too high, most of all in the magnets Fe and FeSn, at 1.7 and 2.6 times the measured."}, "notes": ["BoltzTraP2 interpolated the bands from 1122 irreducible k-points. The sums over the Fermi surface are at 300 K, without spin–orbit coupling. The plasma frequency is Drude's, unscreened. All electrons are taken to have one mean free path λ, which isn't calculated. Correlations that make electrons heavier are left out."], "structure": {"cell": {"a": 4.164, "b": 15.588, "c": 6.742}, "sites": [["Y", "4c", 0, 0.3824, 0.25], ["Pd", "4c", 0, 0.7266, 0.25], ["Al", "4a", 0, 0, 0], ["Al", "4c", 0, 0.5712, 0.25], ["Al", "8f", 0, 0.1819, 0.053]], "relaxed_in": "r²SCAN", "starting_structure": "a calculated one from the Alexandria database"}, "values": {"plasma_frequency_eV": 4.29, "rms_fermi_velocity_1e5_m_per_s": 6.4, "resistivity_times_mean_free_path_1e-16_ohm_m2": 18.3, "lowest_plasma_frequency_eV": 2.87, "highest_plasma_frequency_eV": 5.22, "resistivity_times_mean_free_path_along_best_axis_1e-16_ohm_m2": 12.8, "resistivity_times_mean_free_path_along_worst_axis_1e-16_ohm_m2": 35.3}, "ground_state": {"method": "r²SCAN", "program": "dft", "energy_above_hull_meV_per_atom": 42, "magnetic_order": "none"}, "notes_on_the_results": {"notes": ["The plasma frequency is 5.22 eV along a, 4.44 along c and 2.87 along b, with a root mean square of 4.29. On their own k-mesh, these sums have 0.31 states per eV and atom at the Fermi level.", "The resistivity times λ is 12.8 × 10⁻¹⁶ Ω m² along a, 17.3 along c and 35.3 along b, with a harmonic mean of 18.3."]}, "run_times": {"this_property": ["r²SCAN single point with band energies, 7 runs (12 atoms, 240 k-points): from 9 s (bands at 80 k-points) to 16 s (bands at 320 k-points) on 16 vCPUs (AMD EPYC), summing to 90 s.", "BoltzTraP2, band interpolation and Boltzmann transport, 4 runs (12 atoms): from 5 s (6 bands, 80 irreducible k-points) to 14 s (7 bands, 1,122 irreducible k-points) on 4 vCPUs (AMD EPYC), summing to 31 s.", "Together these used 26 vCPU-minutes."]}}